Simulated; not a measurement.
{"formula": "K2HAsO4·6H2O", "space_group": "Cc", "property": "large polarons", "method": {"name": "r²SCAN, by Fröhlich's model and Feynman's solution of it, from the band masses, the Born charges and the vibrations at Γ", "program": "dft", "known_error": "In our tests on six simple semiconductors and halides, the electrons' coupling lay within 20% of the value that follows from measurements in five (listed by Devreese, arXiv:cond-mat/0004497) and was half of it in CuCl (whose measured phonon we took from memory), and holes, edges of d or f bands and compounds of Pb, Bi or Po weren't tested."}, "notes": ["Spin–orbit coupling is left out. Where an edge is made of the levels of As, other than s levels, it can change that carrier's mass severalfold, and the other values change with the mass.", "Masses are in electron masses, at the polar phonons' energy from each band edge, and α is the Fröhlich coupling. The model leaves out short-range forces, which can trap a carrier whatever its α.", "Here k is in the reciprocal vectors of the cell that is given.", "The remaining notes are on the crystal's structure and ground state.", "The gap in r²SCAN is typically 20 to 30% too narrow, by our tests."], "values": {"electron_frohlich_coupling": 3.92, "electron_polaron_binding_meV": 189, "electron_polaron_mass_m_e": 1.4, "hole_frohlich_coupling": null, "hole_polaron_binding_meV": null, "hole_polaron_mass_m_e": null, "mean_longitudinal_polar_phonon_meV": 46}, "structure": {"cell": {"a": 9.191, "b": 9.359, "c": 12.602, "beta": 94.16}, "sites": [["K", "4a", 0, 0.1312, 0], ["K", "4a", 0.1235, 0.2521, 0.7133], ["H", "4a", 0.0234, 0.0426, 0.2749], ["H", "4a", 0.0865, 0.2119, 0.4627], ["H", "4a", 0.158, 0.4565, 0.4626], ["H", "4a", 0.2085, 0.4835, 0.0776], ["H", "4a", 0.2255, 0.1249, 0.4848], ["H", "4a", 0.2642, 0.3293, 0.9481], ["H", "4a", 0.2855, 0.1393, 0.1616], ["H", "4a", 0.3038, 0.1367, 0.3339], ["H", "4a", 0.3362, 0.143, 0.0469], ["H", "4a", 0.3594, 0.2079, 0.8979], ["H", "4a", 0.3678, 0.4692, 0.2637], ["H", "4a", 0.3983, 0.0633, 0.64], ["H", "4a", 0.4267, 0.0346, 0.3831], ["As", "4a", 0.0802, 0.339, 0.2497], ["O", "4a", 0.026, 0.3651, 0.3735], ["O", "4a", 0.1303, 0.141, 0.5121], ["O", "4a", 0.1486, 0.1741, 0.237], ["O", "4a", 0.1866, 0.4701, 0.2107], ["O", "4a", 0.2373, 0.4944, 0.004], ["O", "4a", 0.2632, 0.2288, 0.9241], ["O", "4a", 0.3665, 0.1093, 0.1187], ["O", "4a", 0.3804, 0.1277, 0.3917], ["O", "4a", 0.4214, 0.1637, 0.6629], ["O", "4a", 0.4681, 0.4586, 0.295]], "relaxed_in": "r²SCAN", "starting_structure": "a calculated one from the Materials Project"}, "ground_state": {"method": "r²SCAN", "program": "dft", "energy_above_hull_meV_per_atom": 0, "magnetic_order": "none"}, "notes_on_the_results": {"notes": ["ε∞ is 2.18 and ε₀ is 5.16, and 1/ε∞ − 1/ε₀, as a mean over directions, is 0.263. The longitudinal polar modes that screen most lie between 11 and 126 meV. One mean stands for them only roughly.", "Electrons, at Γ: the conductivity mass is 0.56, and α uses ⟨√m⟩² = 0.56. Summed over the polar modes, α is 3.92, and with a mean phonon of 46 meV the length √(ħ/2mω) is 12.2 Å. The polaron is bound by 189 meV, and its mass is 1.4.", "Holes, at the zone-boundary point k = (0, 1, 0): their bands are flat in some direction, so they have no mass, and the model doesn't apply."]}, "run_times": {"this_property": ["r²SCAN DFPT Γ-point phonons, permittivity and Born charges with their ground state (52 atoms, 18 k-points, further k-points of its own for the field's response): 6.6 min on 16 vCPUs (Intel Xeon).", "r²SCAN single point with band energies, 2 runs (52 atoms, 18 k-points, bands at 105 k-points): 92 s to 1.9 min each on 16 vCPUs (Intel Xeon).", "Together these used 2.7 vCPU-hours."]}}